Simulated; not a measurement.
{"formula": "RbBaPSe4", "space_group": "P2_1/m", "property": "refractive index and optical absorption", "method": {"name": "r²SCAN+rVV10 by independent particles, moved to HSE06's gap, without excitons, local fields, phonons or spin–orbit coupling", "program": "dft", "known_error": "In our tests on 54 crystals with direct gaps over 1.2 eV, it missed the refractive index measured below the gap by 3% on average, while Abbe numbers were about a quarter too high, and absorption near the edge was often only half the measured."}, "notes": ["Local fields, which are strong in a molecule or a molecular ion, would lower the index most along its bonds, and can halve the birefringence.", "The onsets share the error of HSE06's gap. In our tests on 150 semiconductors to which it gave 1 to 4 eV, HSE06 missed the measured gap by 0.3 eV on average, and was up to about 1 eV too narrow in ionic ones.", "Coordinates of k are in the reciprocal axes of the conventional cell.", "The remaining notes are on the crystal's structure and ground state.", "The gap in r²SCAN+rVV10 is typically 20 to 30% too narrow, by our tests."], "structure": {"cell": {"a": 6.842, "b": 7.059, "c": 9.599, "beta": 108.51}, "sites": [["Rb", "2e", 0.1869, 0.25, 0.415], ["Ba", "2e", 0.2834, 0.25, 0.9645], ["P", "2e", 0.6769, 0.25, 0.7848], ["Se", "2e", 0.8294, 0.25, 0.0287], ["Se", "2e", 0.898, 0.25, 0.6627], ["Se", "4f", 0.4783, 0.5019, 0.7328]], "relaxed_in": "r²SCAN+rVV10", "starting_structure": "a calculated one from the Open Quantum Materials Database"}, "values": {"refractive_index_at_long_wavelengths": 2.21, "electronic_permittivity": 4.89, "refractive_index_at_589_nm": 2.34, "refractive_index_at_589_nm_by_polarisation": {"at 47° from c": 2.28, "at 29° from a": 2.34, "along b": 2.39}, "birefringence_at_long_wavelengths": 0.063, "birefringence_at_589_nm": 0.11, "abbe_number": null, "onset_of_direct_absorption_at_1_per_μm_eV": 2.57, "onset_above_band_gap_eV": 0.24, "onset_of_direct_absorption_at_10_per_μm_eV": 3.52, "direct_absorption_at_589_nm_per_μm": 0, "efficiency_of_an_ideal_solar_cell_0.5_μm_thick_by_direct_absorption_percent": 9.8}, "ground_state": {"method": "r²SCAN+rVV10", "program": "dft", "energy_above_hull_meV_per_atom": 0, "magnetic_order": "none"}, "notes_on_the_results": {"notes": ["Every transition is moved up by 0.61 eV, which makes the least direct gap 2.33 eV, as in HSE06. That is also its band gap.", "The transition across r²SCAN+rVV10's least direct gap, at the zone-boundary point k = (0.5, 0, 0), is weak: its Kane energy 2|p|²/m is 0.02 eV, as a mean over polarisations. The first transition at that point whose mean Kane energy is 1 eV or more lies 1.66 eV higher.", "Some polarisation reaches 1 per μm at 2.51 eV, and at 3.05 eV all of them do, a spread of 0.54 eV. The first polarisation lies along b and the last at 31° from a, 90° apart.", "Up to 9 eV, the mean ε₂, smoothed by 0.1 eV, has a peak of 7.8 at 7.5 eV.", "The mean index rises by 0.1511 from 656 to 486 nm, for an Abbe number of 8.9, which doesn't count, since the crystal absorbs at or near those wavelengths.", "Sunlight (AM1.5G) offers 8.5 mA/cm² above the band gap of 2.33 eV, of which a film 500 nm thick on a mirror, with no reflection at its front, absorbs 5.3. With only the radiative loss of a perfect absorber with that gap, a film's efficiency would be 9.8%."]}, "run_times": {"this_property": ["HSE06 single point with band energies (14 atoms, 24 k-points, bands at 2 k-points): 26 s on 16 vCPUs (Intel Xeon).", "r²SCAN+rVV10 single point with independent-particle optics (14 atoms, 40 k-points, 175 bands, k·p interpolation between the k-points): 2.0 min on 4 vCPUs (Intel Xeon).", "r²SCAN+rVV10 single point with independent-particle optics (14 atoms, 40 k-points, 1 k-point for the optics, 38 empty bands): 60 s on 4 vCPUs (Intel Xeon).", "Together these used 19 vCPU-minutes."]}}